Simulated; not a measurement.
{"formula": "ZrCoP", "space_group": "Pnma", "property": "Seebeck coefficient against doping and temperature", "of": {"carriers": "electrons"}, "method": {"name": "Boltzmann equation at a constant relaxation time, on r²SCAN's bands with spin–orbit coupling", "program": "The DFT code and BoltzTraP2 26.3.1", "known_error": "In our tests on six undoped semimetals at 300 K, it had the wrong sign in four, and missed the measured coefficients by 9 to 177 μV/K. In later tests with the DFT code on ScAs and WSi₂, whose bands overlap by over 1 eV, it had the right signs, and missed their small coefficients by up to 7 μV/K. Our only test on a doped crystal whose bands overlap by over 0.1 eV in r²SCAN was Cu₃SbSe₄, which is really a semiconductor, and there it missed measured coefficients by up to 340 μV/K."}, "notes": ["BoltzTraP2 interpolated the bands from 706 k-points that symmetry leaves distinct, and misses further points near the edges by about 3 meV.", "Each mass is that of one parabolic band with as many electrons and the same conductivity or Seebeck coefficient. Those are of the electrons alone, and count the undoped crystal's own among them.", "The values without an axis are for grains of all orientations side by side.", "While one sign of carrier conducts, the coefficient depends on how the relaxation time changes with energy, and not on its length. The second set of values has scattering in proportion to the density of states, which in doped crystals missed measurements by more, nearly always falling short, and sometimes had the wrong sign. Among undoped semimetals it had the measured sign in CoSi, NbP, NbAs, TaAs and ScAs, but on r²SCAN's bands not in Fe₂VAl.", "Doping only moves the Fermi level in the static crystal's bands, which is crude at 10²¹ per cm³. Phonon drag and polarons are left out, and whether the crystal can be so doped or so heated isn't calculated."], "caution": "Some of these results are doubtful; see the notes after them.", "values": {"net_doping_per_cm3": [1e+18, 1e+19, 1e+20, 1e+21], "seebeck_coefficient_microvolt_per_K": {"300 K": [-18, -19, -25, -30], "600 K": [-24, -25, -30, -56], "900 K": [-29, -30, -33, -60]}, "seebeck_coefficient_with_scattering_by_density_of_states_microvolt_per_K": {"300 K": [-37, -36, -31, -3], "600 K": [-44, -43, -40, -6], "900 K": [-35, -35, -33, -11]}, "seebeck_coefficient_by_axis_microvolt_per_K": {"a": {"300 K": [37, 37, 32, -30], "600 K": [40, 39, 34, -44], "900 K": [14, 14, 9, -45]}, "b": {"300 K": [-18, -19, -25, -32], "600 K": [-24, -24, -30, -56], "900 K": [-24, -24, -28, -52]}, "c": {"300 K": [-58, -58, -59, -27], "600 K": [-57, -57, -60, -61], "900 K": [-56, -57, -59, -74]}}, "conductivity_over_relaxation_time_1e18_per_ohm_m_s": {"300 K": [20, 20, 21, 37], "600 K": [26, 26, 27, 37], "900 K": [33, 33, 34, 39]}, "conductivity_over_relaxation_time_by_axis_1e18_per_ohm_m_s": {"a": {"300 K": [13, 13, 12, 12], "600 K": [14, 14, 14, 14], "900 K": [17, 17, 17, 18]}, "b": {"300 K": [27, 27, 28, 52], "600 K": [36, 36, 37, 51], "900 K": [46, 46, 47, 54]}, "c": {"300 K": [19, 19, 21, 47], "600 K": [28, 28, 29, 45], "900 K": [37, 37, 37, 46]}}, "undoped_seebeck_coefficient_microvolt_per_K": {"300 K": -18, "600 K": -24, "900 K": -29}, "undoped_seebeck_coefficient_with_scattering_by_density_of_states_microvolt_per_K": {"300 K": -37, "600 K": -44, "900 K": -35}, "undoped_seebeck_coefficient_by_axis_microvolt_per_K": {"a": {"300 K": 37, "600 K": 40, "900 K": 15}, "b": {"300 K": -18, "600 K": -24, "900 K": -24}, "c": {"300 K": -58, "600 K": -57, "900 K": -56}}, "undoped_conductivity_over_relaxation_time_1e18_per_ohm_m_s": {"300 K": 20, "600 K": 26, "900 K": 33}, "undoped_conductivity_over_relaxation_time_by_axis_1e18_per_ohm_m_s": {"a": {"300 K": 13, "600 K": 14, "900 K": 17}, "b": {"300 K": 27, "600 K": 36, "900 K": 46}, "c": {"300 K": 19, "600 K": 28, "900 K": 37}}, "undoped_carriers_of_each_sign_per_cm3": {"300 K": 1.9e+20, "600 K": 4.1e+20, "900 K": 7.5e+20}, "fermi_level_above_the_conduction_band_bottom_eV": {"300 K": [0.1, 0.1, 0.11, 0.25], "600 K": [0.13, 0.13, 0.14, 0.23], "900 K": [0.15, 0.15, 0.16, 0.22]}, "conductivity_mass_in_electron_masses": {"300 K": [0.45, 0.45, 0.47, 0.78], "600 K": [0.64, 0.64, 0.66, 0.87], "900 K": [0.92, 0.93, 0.94, 1.1]}, "seebeck_mass_in_electron_masses": {"300 K": [1.1, 1.1, 1.1, 1.1], "600 K": [1.2, 1.2, 1.2, 1.4], "900 K": [1.5, 1.5, 1.5, 1.6]}, "highest_power_factor_over_relaxation_time_1e10_W_per_m_K2_s": {"300 K": 3.3, "600 K": 12, "900 K": 14}, "doping_at_that_power_factor_per_cm3": {"300 K": 1e+21, "600 K": 1e+21, "900 K": 1e+21}, "seebeck_coefficient_at_that_power_factor_microvolt_per_K": {"300 K": -30, "600 K": -56, "900 K": -60}, "overlap_of_these_bands_eV": 0.25}, "structure": {"cell": {"a": 6.317, "b": 3.685, "c": 7.109}, "sites": [["Zr", "4c", 0.0174, 0.25, 0.1843], ["Co", "4c", 0.137, 0.25, 0.5605], ["P", "4c", 0.276, 0.25, 0.8889]], "relaxed_in": "r²SCAN", "starting_structure": "a calculated one from the Materials Project"}, "ground_state": {"method": "r²SCAN", "program": "dft", "energy_above_hull_meV_per_atom": 0, "magnetic_order": "none"}, "notes_on_the_results": {"notes": ["The undoped crystal's own electrons and holes change the coefficient by 10 μV/K or more up to 10²⁰ per cm³ at 300 K, up to 10²¹ at 600 K and up to 10²¹ at 900 K, and the second set's often at heavier doping and lower temperature too. Those values hang on the overlap, and on giving electrons and holes the same relaxation time. r²SCAN can close a real gap. HSE06 gives these bands no gap.", "The bands have an overlap of 0.25 eV, against an overlap of 0.25 eV without spin–orbit coupling. A narrow gap or an overlap can change much with the method, and these results with it.", "Within 0.3 eV of their bottom, the conduction bands have minima at a point near k = (0.37, 0, 0.43) (4 valleys). Here k is in the reciprocal axes of the conventional cell. Valleys with a barrier of under 15 meV between them count as one.", "If the real crystal has a gap, even HSE06 may leave it too narrow or closed, since the structure was relaxed without one, which can move the bonds that set it.", "The undoped values hang on the overlap, and the coefficient above all on the assumption that electrons and holes have the same relaxation time.", "The highest power factor is sought among the dopings of 10¹⁷ to 10²¹ per cm³ that give the coefficient the carriers' own sign, and leave the Fermi level within 0.5 eV of the overlap. At 300, 600 and 900 K it is still rising at one of those limits. At 300, 600 and 900 K its coefficient is under 100 μV/K in size, so the carriers' own conduction of heat would leave a poor thermoelectric."]}, "run_times": {"this_property": ["r²SCAN+SOC single point with band energies, 4 runs (12 atoms, 320 k-points): from 26 s (bands at 52 k-points) to 67 s (bands at 254 k-points) on 16 vCPUs (AMD EPYC), summing to 3.5 min.", "BoltzTraP2, band interpolation and Boltzmann transport (12 atoms, 14 bands, 706 irreducible k-points): 24 s on 4 vCPUs (Intel Xeon).", "BoltzTraP2, band interpolation and search for valleys (12 atoms, 14 bands, 706 irreducible k-points): 18 s on 4 vCPUs (Intel Xeon).", "Together these used 60 vCPU-minutes."]}}